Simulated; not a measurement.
{"formula": "Fr2NaMoF6", "space_group": "Fm-3m", "property": "orbital make-up of the electronic states", "method": {"name": "r²SCAN+U (U = 2.7 eV on Mo), with Löwdin's projections of the states", "program": "our DFT code", "known_error": "In our tests on eleven compounds of Cr to Ni, VASP's U, which acts on other orbitals than our DFT code's, gave the d states 1 to 9 points more of the valence edge, in one made the lowest empty state another band's, and moved the d states' centre up by up to 0.4 eV and the anion's p down by up to 0.6 in the five where those were compared, while another choice of orbitals often changes a share by 10 to 60% of itself."}, "notes": ["Our DFT code projects the states on free atoms' orbitals, made orthogonal by Löwdin's method, and our own script averages over energy, so counts and shares are approximate.", "A shell's centre is the mean energy of the middle 80% of its filled states, over all its element's atoms, and its marks are the means around their 10% and 90% points. Its count includes its share of the bonds, so a formally empty shell has one too.", "What a shell has below the lowest energy that is counted, as in the 2s bands of N, O and F, is left out, so its count can be short.", "Energies are from the valence-band top, and states are counted down to −12 eV. A shell may have gaps between its marks, so its centre is a mean and needn't be a level. Weight in a distant band can pull a mark far out, and the centre too.", "The U lowers the filled states of the shell that it acts on and raises the empty ones, so these figures depend on its size.", "The shares of the highest filled and the lowest empty state are means over any states that are degenerate with them. Those within 0.3 eV can differ, since a flatter band nearby can outweigh that state.", "The values leave out spin–orbit coupling.", "The remaining notes are on the crystal's structure and ground state.", "Nearly all the compounds of Fr from which the hull is built are copies of like elements' compounds, so a missing competing phase is likelier than usual.", "The gap in r²SCAN+U may be too narrow, but a U on Mo or W can also open a gap in a crystal that is really a metal.", "r²SCAN+U can choose the wrong magnetic order, or give one to a crystal that really has none."], "caution": "Some of these results are doubtful; see the notes after them.", "values": {"filled_shells": {"Mo 4d": {"electrons_per_atom": 3.9, "centre_eV": -2.29, "lower_mark_eV": -5.7, "upper_mark_eV": 0.0}, "F 2p": {"electrons_per_atom": 5.7, "centre_eV": -3.79, "lower_mark_eV": -5.3, "upper_mark_eV": -2.9}}, "shares_within_0.3_eV_of_the_valence_band_top_percent": {"Mo 4d": 66, "F 2p": 32, "the rest": 3}, "shares_within_0.3_eV_of_the_conduction_band_bottom_percent": {"Mo 4d": 17, "F 2p": 3, "the rest": 80}, "shares_of_the_highest_filled_state_percent": {"Mo 4d": 66, "F 2p": 33, "the rest": 2}, "shares_of_the_lowest_empty_state_percent": {"the rest": 100}, "other_spins_edge_below_the_valence_band_top_eV": 2.77, "other_spins_edge_above_the_conduction_band_bottom_eV": 0.23, "top_and_bottom_have_opposite_spins": false}, "structure": {"cell": {"a": 8.978}, "sites": [["Fr", "8c", 0.25, 0.25, 0.25], ["Na", "4a", 0, 0, 0], ["Mo", "4b", 0.5, 0.5, 0.5], ["F", "24e", 0.268, 0, 0]], "relaxed_in": "r²SCAN+U (U = 2.7 eV on Mo)", "starting_structure": "a guess, made by putting other elements into another crystal's structure, with its cell estimated from like compounds, by learned potentials and a fit to DFT's volumes"}, "ground_state": {"method": "r²SCAN+U", "program": "our DFT code", "energy_above_hull_meV_per_atom": 0, "magnetic_order": "ferromagnetic", "kind_of_order_is_decided_in_this_method": false}, "notes_on_the_results": {"notes": ["The rest of the states lies in shells that aren't named, such as most elements' outer s, or in no orbital, as between the atoms. At the conduction-band bottom it is so large that the named shells are a poor description. Most metals' empty p shells aren't projected on, so their neighbours' counts and shares take in part of that weight.", "The remaining notes are on the crystal's structure and ground state.", "The magnetic order is undecided, since the lowest states are too close to rank with confidence.", "The gap depends on the order: in r²SCAN+U and on the same k-points, another state, with opposed spins and no net moment, has a gap that is 0.11 eV wider."]}, "run_times": {"this_property": ["Our DFT code, r²SCAN+U single point with density of states (10 atoms, 5×5×5 k-mesh, 11×11×11 k-mesh for the density of states, spin-polarised): 12 s on 16 vCPUs (Intel Xeon)."]}}